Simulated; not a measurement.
{"subject": "Diffusion of one S adatom on bare TaC(100)", "series": ["Adatoms on bare TaC(100), in which the adatom changes", "S adatoms on bare faces of compounds and semiconductors, in which the substrate changes"], "substrate": "The cell has Ta₃₆C₃₆ and one adatom, in 9.45 × 9.45 Å at 90°, and is 22.2 Å high. The slab was cut from the bulk crystal, with 4 atomic layers. The lowest 2 are held at the bulk's places. Its lattice constants are r²SCAN+rVV10's. The clean slab was relaxed in each semilocal method, also from one random shake, which found nothing lower by over 0.02 eV.", "method": {"r²SCAN+rVV10": "Plane-wave PAW in the DFT code, with a cutoff of 450 eV (the middle of a smooth one), 4 × 4 k-points shifted off Γ, Gaussian smearing of 0.15 eV extrapolated to zero, and a dipole correction. Sites and saddles were run without spin, unless a test of each found a lower magnetic state. Each site and saddle is converged to 0.03 eV/Å on DFT's own forces, and each saddle's DFT curvature along its path is negative or nearly zero, unless a doubt says otherwise. Forces had an SCF tolerance of 1e-6 eV an atom, which is looser than the default. Each energy had the default, and the program's search for lower electronic states.", "rev-vdW-DF2": "Converged in the same way in the same cell, with a cutoff of 420 eV. Its points began at r²SCAN+rVV10's, and it had no search of its own for other sites or paths.", "RPBE": "Converged in the same way in the same cell, with a cutoff of 420 eV. Its points began at r²SCAN+rVV10's, and it had no search of its own for other sites or paths.", "search": "The learned potential PET-MAD-S v1.6.0, corrected to this case's 22 r²SCAN+rVV10 points, proposed the structures. From 6 unlike places it found 3 sites and traced 3 paths between sites. Exchange with the surface's atoms isn't covered. Every energy here is DFT's, but which sites a saddle joins, and the stability of each point in other directions, rest on that corrected potential.", "left_out": "The energies have no zero-point or thermal part, and no spin–orbit coupling. The cell is neutral, and the surface has no defects but those named."}, "known_errors": ["Against 87 measured barriers on flat faces, mostly of metals, r²SCAN+rVV10's median error is 26% (0.08 eV), more often too high than too low, which misses our mark of 20%. Between cases that share an adatom or a substrate and differ by over 0.1 eV, it has the right order in 169 of 186 pairs, with a mean error of 47% of the mean difference. The measurements have errors too, and those of different laboratories sometimes differ severalfold. Only 9 of them aren't on metals (Ge(001), Si(001), TiO2(110), graphene), and there the median error is 31% (0.09 eV), or 26% in PBEsol.", "Against 26 measured adsorption energies of metal atoms, nearly all on metals, r²SCAN+rVV10's median error is 26% (0.53 eV; always guessing the measured median gives 15%), and it binds too strongly in 21. That misses our mark of 10%.", "A harder search from other starts, begun on another potential, was made for 19 random cases of this sort (4 slower ones, on the less symmetric faces above all, had not ended, and may do worse). It changed 1 of 18 barriers by over 0.03 eV (+0.12 eV), and 3 more had a value in only one of the searches. Rearranged structures are only met by chance, and it met one over 0.1 eV below the usual search's lowest in 4 of those cases. In one its lowest site was 0.1 eV (3%) lower.", "Thicker or wider slabs of this sort weren't tried with an adatom."], "meanings": "An adsorption energy is from the clean slab and the free atom, and is negative where the atom binds. A barrier for hopping is the highest saddle on the lowest route that was found from the adatom's lowest site to a copy of it, less that site's energy. A structure counts as rearranged, and not as a site, if an atom of the slab has left its place, or if the adatom lies over 2 Å below where it would touch the slab from above (by covalent radii).", "energies_eV": {"barrier for hopping, in the easiest direction": {"r²SCAN+rVV10": 0.481, "rev-vdW-DF2": 0.394, "RPBE": 0.522}, "adsorption energy": {"r²SCAN+rVV10": -4.292, "rev-vdW-DF2": -4.139, "RPBE": -3.804}}, "agreement_between_methods": ["The barrier for hopping spans 0.128 eV among these 3 methods, or 27% of their mean size.", "The adsorption energy spans 0.488 eV among these 3 methods, or 12% of their mean size.", "They agree on the sign of each energy that more than one of them gives."], "rates_per_second": {"about": "At 25, 100, 250 and 400 °C, for crossing one copy of that saddle from the site that its barrier counts from, by transition-state theory with no tunnelling or recrossing. Every method takes r²SCAN+rVV10's prefactors, which treat the adatom alone, on a held slab, as a quantum harmonic oscillator. The prefactors haven't been checked against measurements, and an error of 0.1 eV in a barrier changes a rate 49-fold at 25 °C and 5.6-fold at 400 °C.", "hopping, in the easiest direction": {"prefactor": "3.5e12, 3.4e12, 3.3e12, 3.3e12 (from vibrations of 3.1, 3.1 and 13.5 THz at the site, and 3.7 and 10.4 THz across the saddle)", "r²SCAN+rVV10": "2.6e4, 1.1e6, 7.7e7, 8.3e8", "rev-vdW-DF2": "7.7e5, 1.6e7, 5.3e8, 3.7e9", "RPBE": "5.3e3, 3.0e5, 3.1e7, 4.1e8", "fastest_over_slowest": "1.5e2, 54, 17, 9.1"}}, "routes_in_r²SCAN+rVV10": {"barrier for hopping, in the easiest direction": "Routes of this height span the whole plane. On the corrected potential one of them has 2 moves, of 1.7 and 1.7 Å, and advances by (-3.1, 0.0) Å."}, "sites_and_saddles_in_r²SCAN+rVV10": {"lowest site": {"nearest_neighbours_A": "1 Ta at 2.19", "height_over_the_clean_slab's_outermost_atom_A": 2.58, "most_displaced_atom_of_the_slab": "Ta, by 0.57 Å", "adatom's_Bader_charge_e": -0.82, "adatom's_Hirshfeld_moment_muB": 0.0, "change_in_the_work_function_eV": 1.01, "atoms_around_the_adatom_A": "S 0.00 0.00 0.00; Ta 0.00 0.00 -2.19; C 1.58 1.58 -2.61; C -1.58 1.58 -2.61; C -1.58 -1.58 -2.61; C 1.58 -1.58 -2.61; Ta 0.00 3.15 -2.76; Ta 3.15 0.00 -2.76; Ta -3.15 0.00 -2.76; Ta 0.00 -3.15 -2.76"}, "saddle of the hop": {"energy_over_the_lowest_site_eV": 0.481, "nearest_neighbours_A": "1 Ta at 2.33", "height_over_the_clean_slab's_outermost_atom_A": 2.17, "most_displaced_atom_of_the_slab": "Ta, by 0.32 Å", "adatom's_Bader_charge_e": -0.88, "adatom's_Hirshfeld_moment_muB": 0.0, "change_in_the_work_function_eV": 0.89, "adatom's_rough_share_of_the_motion_along_the_path": 0.79, "atoms_around_the_adatom_A": "S 0.00 0.00 0.00; Ta -1.14 0.00 -2.03; C 0.41 -1.65 -2.30; C 0.41 1.65 -2.30; Ta 1.95 0.00 -2.24; C -2.74 -1.57 -2.17; C -2.74 1.57 -2.17; Ta -1.17 -3.16 -2.36; Ta -1.17 3.16 -2.36"}, "other site 1": {"energy_over_the_lowest_site_eV": 0.411, "nearest_neighbours_A": "2 Ta at 2.53", "height_over_the_clean_slab's_outermost_atom_A": 2.0, "most_displaced_atom_of_the_slab": "Ta, by 0.19 Å", "adatom's_Bader_charge_e": -0.89, "adatom's_Hirshfeld_moment_muB": 0.0, "change_in_the_work_function_eV": 0.79, "atoms_around_the_adatom_A": "S 0.00 0.00 0.00; Ta 0.00 -1.56 -1.99; Ta 0.00 1.56 -1.99; C -1.68 0.00 -2.14; C 1.68 0.00 -2.14; C -1.57 -3.13 -1.98; C 1.57 -3.13 -1.98; C -1.57 3.14 -1.98; C 1.57 3.14 -1.98; Ta -3.17 -1.57 -2.19; Ta -3.17 1.57 -2.19; Ta 3.17 -1.57 -2.19; Ta 3.17 1.57 -2.19"}}, "clean_surface": {"work_function_eV": {"r²SCAN+rVV10": 3.59, "rev-vdW-DF2": 3.88, "RPBE": 3.41}, "top_layer's_d_band_centre_from_the_Fermi_level_eV": {"r²SCAN+rVV10": {"Ta": 0.7}}}, "free_atom": {"moment_muB": {"r²SCAN+rVV10": 2.0, "rev-vdW-DF2": 2.0, "RPBE": 2.0}}, "run_times": ["r²SCAN+rVV10 relaxation of a clean slab (72 atoms): 499 s on 16 vCPUs (AMD EPYC).", "search for sites and paths on the learned potential PET-MAD-S v1.6.0 (73 atoms): 86 s on 8 vCPUs (AMD EPYC).", "r²SCAN+rVV10 single points that steer the search in the DFT code, 3 runs (73 atoms): 11 to 20 s each on one H100.", "search for sites and paths on the learned potential PET-MAD-S v1.6.0, corrected to the DFT points so far, 3 runs (73 atoms): 181 to 221 s each on 8 vCPUs (AMD EPYC).", "r²SCAN+rVV10 points that settle a minimum, and its search for lower states, in the DFT code, 2 runs (73 atoms): 51 to 83 s each on one H100.", "r²SCAN+rVV10 points that settle a saddle, and its search for lower states, in the DFT code (73 atoms): 52 s on one H100.", "r²SCAN+rVV10 single point of a clean slab, with the search for lower states, in the DFT code (72 atoms): 606 s on 16 vCPUs (Intel Xeon).", "r²SCAN+rVV10 states of a free atom in the DFT code (1 atoms): 236 s on 8 vCPUs (AMD EPYC).", "r²SCAN+rVV10 single points for the adatom's vibrations in the DFT code, 2 runs (73 atoms): 25 to 27 s each on one H100.", "rev-vdW-DF2 relaxation of a clean slab, 2 runs (72 atoms): 44 to 298 s each on 16 vCPUs (AMD EPYC).", "rev-vdW-DF2 single point of a clean slab, with the search for lower states, in the DFT code (72 atoms): 289 s on 16 vCPUs (AMD EPYC).", "rev-vdW-DF2 states of a free atom in the DFT code (1 atoms): 130 s on 8 vCPUs (AMD EPYC).", "rev-vdW-DF2 points that settle a minimum, and its search for lower states, in the DFT code (73 atoms): 40 s on one H100.", "rev-vdW-DF2 points that settle a saddle, and its search for lower states, in the DFT code (73 atoms): 44 s on one H100.", "RPBE relaxation of a clean slab, 2 runs (72 atoms): 25 to 300 s each on 16 vCPUs (AMD EPYC).", "RPBE single point of a clean slab, with the search for lower states, in the DFT code (72 atoms): 260 s on 16 vCPUs (AMD EPYC).", "RPBE states of a free atom in the DFT code (1 atoms): 31 s on 8 vCPUs (AMD EPYC).", "RPBE points that settle a minimum, and its search for lower states, in the DFT code (73 atoms): 37 s on one H100.", "RPBE points that settle a saddle, and its search for lower states, in the DFT code (73 atoms): 54 s on one H100."]}